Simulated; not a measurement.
{"step": "Ti(CH3)Cl3* + H* → TiCl3* + CH4*", "face": "C54-TiSi₂(111)", "about": "Part of a network of reactions for the thermal atomic layer deposition of TiSi2 on itself. The slab was cut from the crystal at rev-vdW-DF2's lattice (a = 4.805, b = 8.267, c = 8.541 Å), and is 6.9 Å thick, with its lowest 42% of atoms held and Si outermost. In rev-vdW-DF2 it had the lowest surface energy of 26 endings of 9 low-index faces that aren't polar, each in its smallest cell, at chemical potentials midway between those of the film's equilibria with its two neighbouring solids. In rev-vdW-DF2's tests of this slab with Cl, CO and an adatom, a finer k-mesh than the energies' moved an energy of adsorption by up to 0.01 eV (1.1%), a wider cell (where the site was the same) by 0.006 eV (0.5%), and more held layers by 0.04 eV (3.5%), where the percentages are of those energies' mean size. The film is taken to be this form of the crystal, though it may grow in another, or be amorphous.", "method": "Plane-wave PAW DFT in our DFT code. rev-vdW-DF2 made the structures and vibrations, from starts that learned potentials proposed, and r²SCAN+rVV10, optB88-vdW and RPBE are single points on those structures. optB88-vdW is close kin to rev-vdW-DF2, so their agreement shows little, and RPBE has no dispersion, so it binds large fragments too weakly. A star marks what is adsorbed. Each fragment is alone in its cell on a clean face, where a film that grows is crowded and rough. Energies are electronic, with no zero-point energy unless they say so. The slab is Ti24Si48, with its lowest 30 atoms held, in a cell of 1.36 nm² by 25 Å, with a dipole correction. Its k-mesh is 2×2 shifted for structures and 3×3 for energies, which are extrapolated from a Gaussian smearing of 0.2 eV. Each energy had a search for lower electronic states. rev-vdW-DF2's also tested for a magnet, and the other methods have spin only where it found one. Wavenumbers are with the slab held still, so by the reduced mass the stretch of a bond to one of its atoms is too low, by up to about half where that atom is much the lighter. Reactants and products are each at their lowest found, and apart, from runs that aren't among those timed here. For a metal complex that any cycle doses, a whole silane, H2, O2, O3 and N2O, that is only among the forms in which it lands from the gas. Atoms count as bonded within 1.22 times the sum of their covalent radii plus 0.1 Å, and hollows of different stacking aren't told apart.", "search": "The learned potential PET-MAD began 18 scans and 40 guesses with the bonds half made, and refined the lowest, which it also tried at 24 other places. Another learned potential climbed from 32 copies of the lowest tops. DFT tried 4 of the lowest paths, and a lower one may exist. Moves between sites and conformers are taken to be faster than the step. One calculator jumped between all these structures, which is the likely cause of any warning on its trajectory's energy.", "known_errors": ["Against 15 barriers of small molecules on Ru, Rh, Ir and NiAl, derived from measurements (three are those of functionals that match molecular beams, one of them RPBE), the mean absolute error was 0.41 eV (46% of the mean size) in rev-vdW-DF2, 0.50 (55%) in r²SCAN+rVV10, 0.35 (39%) in optB88-vdW and 0.16 (18%) in RPBE. On average rev-vdW-DF2 put the 7 from the gas 0.56 eV (77%) too low, the 5 splittings on the surface 0.29 eV (31%) too low and the 3 recombinations 0.28 eV (22%) too high. In rev-vdW-DF2, 29 differences between them of over 0.2 eV (0.87 on average) were 58% off, and 86% had the right sign. So rev-vdW-DF2 missed our pass mark (0.2 eV and 25%, with differences under 50% off and 85% right in sign). RPBE met it. Trends between faces are barely tested. No measured case had a halogen, a precursor or a large ligand, or was on Mo or a silicide.", "In all 26 whole reactions that were checked against tabulated enthalpies (of metal halides, carbonyls and RuO₄), all four methods put the way from the gaseous precursor to the film too far uphill, by a mean 1.6 to 1.9 eV a molecule (47% to 57% of the mean size). Their spread doesn't show this error, and how it's shared among the steps is unknown.", "A random 162 steps were searched again on PET-MAD alone, about three times as hard and from another seed. In rev-vdW-DF2 its top was over 0.1 eV lower (about 14% of a typical barrier) in 24, and that much higher in 11. Only 10 of the lower ones were converged saddles that lead to the products, and those were at most 0.5 eV lower.", "As a test of the program alone, VASP made r²SCAN+rVV10 single points on the same structures for 1099 steps of smaller fragments without spin. Its barriers differed from our DFT code's by a mean 0.004 eV (0.6% of their mean size), and by at most 0.03."], "outcome": "The top is a saddle that was converged on DFT's forces, with a negative curvature along its mode. DFT relaxations from its two sides gave the structures before and after it. Those could stop at 0.05 eV/Å, so either may be a shelf and no true minimum.", "top_above_the_reactants_eV": {"rev-vdW-DF2": 0.86, "r²SCAN+rVV10": 0.85, "optB88-vdW": 0.9, "RPBE": 1.05, "range": "0.20 eV, 22% of their mean size (0.05 eV without RPBE)"}, "reaction_energy_eV": {"rev-vdW-DF2": -0.46, "r²SCAN+rVV10": -0.42, "optB88-vdW": -0.5, "RPBE": -0.81, "range": "0.39 eV, 71% of their mean size (0.08 eV without RPBE)", "signs": "agree"}, "rates": {"about": "By transition-state theory, at kT/h over the highest in free energy of the top and the two sides, with no tunnelling, diffusion or count of equivalent paths. Where two fragments meet, a constant is per site, and is to be multiplied by both coverages. The adsorbate's atoms vibrate harmonically on a rigid slab, with imaginary modes and those under 50 cm⁻¹ raised to that, which understates the entropy of what is loosely bound.", "°C": [200, 300, 400], "forward": {"rev-vdW-DF2_zero_point_change_to_the_top_eV": -0.04, "rev-vdW-DF2_prefactor_over_the_top_at_300_°C_per_s": "8.8e+12", "log10_rate_constant_per_s": {"rev-vdW-DF2": [4.2, 5.8, 6.9], "r²SCAN+rVV10": [4.3, 5.8, 7.0], "optB88-vdW": [3.7, 5.4, 6.6], "RPBE": [2.1, 4.0, 5.4], "range": [2.2, 1.8, 1.6], "range_without_RPBE": [0.6, 0.4, 0.4]}}, "backward": {"rev-vdW-DF2_zero_point_change_to_the_top_eV": -0.11, "rev-vdW-DF2_prefactor_over_the_top_at_300_°C_per_s": "1.5e+09", "log10_rate_constant_per_s": {"rev-vdW-DF2": [-3.6, -1.4, 0.1], "r²SCAN+rVV10": [-3.1, -1.0, 0.5], "optB88-vdW": [-4.5, -2.2, -0.5], "RPBE": [-9.4, -6.2, -4.0], "range": [6.3, 5.2, 4.5], "range_without_RPBE": [1.4, 1.2, 1.0]}}}, "in_rev-vdW-DF2": {"apart": {"Ti(CH3)Cl3*": "Ti to 3 Si and 1 Ti; C to 1 Si; Cl to 1 Si", "H*": "H to 1 Si and 1 Ti", "TiCl3*": "Ti to 2 Si and 1 Ti", "CH4*": "no bond to the slab"}, "along_the_path": {"before": {"eV_against_the_top_on_the_structures_mesh": -0.14, "parting_Ti1–C2_Å": 2.13, "forming_C2–H9_Å": 2.2, "bonded": "Ti to 2 Si and 1 Ti; Cl to 1 Ti (×2); H to 1 Si"}, "top": {"eV_against_the_top_on_the_structures_mesh": 0.0, "parting_Ti1–C2_Å": 2.24, "forming_C2–H9_Å": 1.62, "bonded": "Ti to 2 Si and 1 Ti; Cl to 1 Ti (×2); H to 1 Si"}, "after": {"eV_against_the_top_on_the_structures_mesh": -1.24, "parting_Ti1–C2_Å": 5.77, "forming_C2–H9_Å": 1.1, "bonded": "Ti to 4 Si and 2 Ti; Cl to 1 Ti (×2)"}}, "at_the_top": {"bonds_to_the_slab_Å": {"Ti1–Si(s)": [2.55, 2.69], "Ti1–Ti(s)": [3.27], "Cl6–Ti(s)": [2.7], "Cl7–Ti(s)": [2.56], "H9–Si(s)": [1.78]}, "own_bonds_Å": {"Ti1–C2": 2.24, "C2–H3": 1.1, "C2–H4": 1.1, "C2–H5": 1.1, "Ti1–Cl6": 2.39, "Ti1–Cl7": 2.44, "Ti1–Cl8": 2.3, "Ti1–H9": 1.83}, "bader_charge_e": -0.74, "bader_charges_e": {"Ti1": 1.64, "C2": -0.31, "H3": 0.03, "H4": 0.03, "H5": 0.03, "Cl6": -0.63, "Cl7": -0.64, "Cl8": -0.61, "H9": -0.27}, "work_function_eV": {"clean": 4.68, "with_it": 4.88}, "d_band_centre_of_the_bonded_atoms_when_clean_eV": 1.13, "largest_move_of_a_slab_atom_Å": 0.57, "wavenumbers_cm-1": "762i 52 64 70 90 116 121 136 155 166 203 211 229 241 287 347 419 560 811 902 1152 1389 1400 1499 2913 3021 3066", "structure_Å": "Ti1 0.00 0.00 1.61; C2 1.06 0.76 3.43; H3 2.02 0.33 3.73; H4 1.05 1.85 3.59; H5 0.25 0.30 4.04; Cl6 -1.36 1.96 1.79; Cl7 1.54 -1.88 1.69; Cl8 -1.71 -1.35 2.32; H9 1.59 0.86 1.90; Ti(s) 1.16 -1.83 -0.84; Si(s) 0.03 0.44 -0.90; Si(s) 2.14 0.82 0.21; Ti(s) -1.96 1.97 -0.84"}}, "run_times": ["a search for a fragment's poses with the learned potential PET-MAD (80 atoms): 758 s on 16 vCPUs (AMD EPYC).", "a search for a step's saddles with the learned potential PET-MAD (81 atoms): 1,881 s on 16 vCPUs (AMD EPYC).", "rev-vdW-DF2 search for a saddle and its ends in our DFT code, with the learned potential PET-MAD choosing the steps, 2 runs (81 atoms): 591 to 783 s each on 16 vCPUs (AMD EPYC).", "rev-vdW-DF2 relaxation of a slab in our DFT code (72 atoms): 25 s on 16 vCPUs (AMD EPYC).", "rev-vdW-DF2 single point on a slab in our DFT code, with a search for lower electronic states, 3 runs (72 to 81 atoms): 14 to 272 s each on 16 vCPUs (AMD EPYC).", "r²SCAN+rVV10 single point on a slab in our DFT code, with a search for lower electronic states, 2 runs (72 to 81 atoms): 85 to 182 s each on 16 vCPUs (AMD EPYC).", "optB88-vdW single point on a slab in our DFT code, with a search for lower electronic states, 2 runs (72 to 81 atoms): 27 to 44 s each on 16 vCPUs (AMD EPYC).", "RPBE single point on a slab in our DFT code, with a search for lower electronic states, 2 runs (72 to 81 atoms): 19 to 33 s each on 16 vCPUs (AMD EPYC).", "searches for saddles and their ends with a learned potential, and not DFT (81 atoms): 11 s on one shared H100.", "rev-vdW-DF2 force constants of an adsorbate by finite differences in our DFT code, 2 runs (81 atoms): 451 to 598 s each on 16 vCPUs (AMD EPYC)."]}